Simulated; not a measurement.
{"formula": "C12H17Cl3N2Pd", "space_group": "P-1", "property": "band gap", "method": {"name": "HSE06, without phonons or spin–orbit coupling, but for the values that name the coupling", "program": "dft", "known_error": ""}, "notes": ["If this gap lies between the filled and the empty d levels of Pd, excitations within that shell can absorb light far below it.", "Coordinates of k are in the reciprocal axes of the conventional cell."], "values": {"band_gap_eV": 3.95, "gap_type": "indirect, but nearly direct", "valence_top_at": "zone-boundary point k = (0.5, 0, −0.5)", "conduction_bottom_at": "zone-boundary point k = (0.5, −0.5, 0)", "least_direct_gap_eV": 3.96, "least_direct_gap_at": "zone-boundary point k = (0.5, −0.5, 0)", "band_gap_with_spin_orbit_eV": 3.87}, "structure": {"cell": {"a": 7.578, "b": 10.366, "c": 10.493, "alpha": 116.05, "beta": 101.31, "gamma": 90.37}, "sites": [["N", "2i", 0.1504, 0.381, 0.2432], ["N", "2i", 0.2804, 0.6336, 0.2368], ["H", "2i", 0.0081, 0.33, 0.3714], ["H", "2i", 0.0912, 0.1809, 0.2391], ["H", "2i", 0.0409, 0.2965, 0.0194], ["H", "2i", 0.1013, 0.741, 0.8151], ["H", "2i", 0.1532, 0.546, 0.0166], ["H", "2i", 0.1907, 0.9585, 0.2652], ["H", "2i", 0.2146, 0.2028, 0.0678], ["H", "2i", 0.1964, 0.7733, 0.5164], ["H", "2i", 0.2715, 0.129, 0.5262], ["H", "2i", 0.2795, 0.9426, 0.7786], ["H", "2i", 0.2992, 0.4448, 0.456], ["H", "2i", 0.3089, 0.3276, 0.9406], ["H", "2i", 0.3832, 0.3017, 0.3189], ["H", "2i", 0.3892, 0.5894, 0.0543], ["H", "2i", 0.4202, 0.4809, 0.3437], ["H", "2i", 0.449, 0.3903, 0.116], ["H", "2i", 0.4679, 0.2731, 0.7297], ["Pd", "2i", 0.0483, 0.5804, 0.2756], ["C", "2i", 0.0281, 0.281, 0.2605], ["C", "2i", 0.1738, 0.311, 0.0901], ["C", "2i", 0.2824, 0.5442, 0.084], ["C", "2i", 0.3133, 0.39, 0.0567], ["C", "2i", 0.325, 0.4047, 0.3473], ["C", "2i", 0.3226, 0.0202, 0.3125], ["C", "2i", 0.3318, 0.8294, 0.5642], ["C", "2i", 0.3698, 0.1144, 0.4595], ["C", "2i", 0.377, 0.9243, 0.7112], ["C", "2i", 0.4212, 0.7205, 0.3206], ["C", "2i", 0.4505, 0.0011, 0.2292], ["C", "2i", 0.4569, 0.8101, 0.4767], ["Cl", "2i", 0.0491, 0.1997, 0.701], ["Cl", "2i", 0.2323, 0.4853, 0.7027], ["Cl", "2i", 0.3933, 0.8772, 0.0465]], "relaxed_in": "r²SCAN+rVV10", "starting_structure": "a measured one from the Crystallography Open Database"}, "ground_state": {"method": "r²SCAN+rVV10", "program": "dft", "energy_above_hull_meV_per_atom": 196, "band_gap_eV": 2.81, "magnetic_order": "none"}, "notes_on_the_results": {"notes": ["The gap with spin–orbit coupling is HSE06's, less the 0.08 eV that the coupling takes from the gap in r²SCAN on this structure.", "The remaining notes are on the crystal's structure and ground state.", "Its volume ends 6% smaller than in the measured structure from which it began. The calculation leaves out thermal and zero-point expansion."]}, "run_times": {"this_property": ["HSE06 single point with band energies (70 atoms, 12 k-points, bands at 6 k-points): 36 s on 32 vCPUs (AMD EPYC).", "r²SCAN single point, 2 runs (70 atoms): 10 s (12 k-points) and 23 s (60 k-points) on 16 vCPUs (AMD EPYC).", "r²SCAN single point with band energies, 2 runs (70 atoms, 12 k-points): 18 s (bands at 66 k-points) and 70 s (bands at 54 k-points) on 16 vCPUs.", "r²SCAN+SOC single point with band energies (70 atoms, 12 k-points, with a search for the band edges over many further k-points): 32 s on 16 vCPUs (AMD EPYC).", "Together these used 60 vCPU-minutes.", "Of these, the runs added for a study of the band edges with spin–orbit coupling (methods run: r²SCAN, r²SCAN+SOC) used 41 vCPU-minutes.", "A calculation may also rest on runs that weren't added for it."]}}